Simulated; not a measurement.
{"formula": "ZrRhCu2", "space_group": "I-4m2", "property": "Bader charges", "method": {"name": "r²SCAN, with Bader's analysis of the density", "program": "our DFT code", "known_error": "In our tests on over 100 crystals, our DFT code's and VASP's mean charges of an element differed by 0.01 e in the median, and by about 0.3 e at most, in perchlorates, where our DFT code's match a calculation with all the electrons."}, "notes": ["A Bader charge is not an oxidation state: in a salt it's usually smaller, and in an alloy it also counts how the atoms share the space.", "Our own script averages the atoms' charges, and gives any maximum of the density on a bond between two like atoms of a non-metal or metalloid to those atoms.", "Electrons between the atoms, as in an electride, count as an atom's unless the density has a maximum there."], "caution": "The crystal's structure or ground state is in some doubt; see the notes after the results.", "values": {"mean_charges_e": {"Zr": 1.62, "Rh": -0.97, "Cu": -0.32}, "mean_basin_volumes_Å3": {"Zr": 12.7, "Rh": 18.5, "Cu": 13.5}}, "structure": {"cell": {"a": 3.861, "c": 7.798}, "sites": [["Zr", "2a", 0, 0, 0], ["Rh", "2c", 0, 0.5, 0.25], ["Cu", "2b", 0, 0, 0.5], ["Cu", "2d", 0, 0.5, 0.75]], "relaxed_in": "r²SCAN", "starting_structure": "a calculated one from the Alexandria database"}, "ground_state": {"method": "r²SCAN", "program": "our DFT code", "energy_above_hull_meV_per_atom": 64, "magnetic_order": "none"}, "notes_on_the_results": {"notes": ["The remaining notes are on the crystal's structure and ground state.", "Another structure of this formula, one from Alexandria in space group I4/mmm, lies 62 meV per atom below the crystal."]}, "run_times": {"this_property": ["Our DFT code, r²SCAN single point with Bader charges (4 atoms, 3,456 k-points): 36 s on 4 vCPUs (Intel Xeon)."]}}